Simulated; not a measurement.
{"material": "amorphous SiO₂/largely crystalline HfO₂ with an oxide layer of 75% Y and 25% P", "family": "dipole layers between amorphous silica and largely crystalline hafnia", "design": {"dopant": "P", "codopant": "Y", "share": 75}, "added_cations_1e14_per_cm2": {"P": 1.81, "Y": 5.44}, "method": "Learned potentials made this structure. NEP89 quenched the two films, and PET-MAD relaxed them, and then, with every mass set to 25 u, melted the middle of the stack at 5000 K, held it at 3200 K for 4.5 ps, cooled it to 1400 K in 9 ps and then to 100 K, and relaxed it. r²SCAN at 500 eV (PAW, Γ point, dipole correction) then relaxed it for up to 12 steps, towards 0.12 eV/Å. Atoms tagged 0 stayed where the potentials put them, and those tagged 2 moved as one body. The undoped stacks' and crystalline oxides' values were calculated beforehand in the DFT code, with the same PAW files. A threshold shift is the vacuum step of a blank, which is the same stack with a layer of HfO₂, less this stack's. In trials with P alone, no chain of bonds joined the silica to the hafnia in 3 of 16 cells. The shift of such a cell is that of two separate faces with the oxide between them, and not of a bonded gate stack.", "check_against_measurements": "This method missed its check: for six elements, differences between mean shifts were 0.32 V off, where 0.25 was allowed and predicting no change gives 0.44. That supports a large change's direction, and not its size. The other quantities are unchecked. No measured shift was compared for P. Measured with Y alone, in other stacks: −0.14 V for 0.1 nm of its oxide, and −0.22 V for 0.7 nm (Zheng et al., IEEE Transactions on Electron Devices, 2022).", "limits": "There is no silicon channel, gate metal or fixed charge, and the layer was put at the interface by hand. The potentials have no explicit long-range electrostatics. PET-MAD's energies favour large dipoles more than r²SCAN's do, so it probably exaggerates differences between layers. The slab's free faces can set its gap. The melt's height is fixed by an assumed volume for each oxide, which the added thickness mostly repeats.", "note": "This is one small glass. Its step scatters from glass to glass by 0.6 to 1.2 V, depending on the layer, so only the mean of many is a prediction. A state's shares are as the DFT code divides it among the atoms, and another division would give other shares.", "zero_of_the_shifts": "The blank only adds HfO₂ to HfO₂, which should shift nothing, yet its vacuum step lies 0.26 ± 0.05 V from that of the stack with no layer, for an unknown cause. So the zero of these shifts is unsure by about that much, and those from the blank were mostly more negative than the measured ones.", "threshold_shift_of_all_cells_V": {"mean": -0.339, "standard_error": 0.076, "cells": 128, "mean_from_the_stack_with_no_layer": -0.074}, "r2SCAN": {"vacuum_step_hafnia_less_silica_eV": 0.066, "slab_gap_eV": 3.966, "highest_filled_state_shares": {"O": 0.96, "Si": 0.0, "Hf": 0.04, "Y": 0.0, "P": 0.0}, "lowest_empty_state_shares": {"O": 0.66, "Si": 0.15, "Hf": 0.09, "Y": 0.09, "P": 0.01}, "threshold_shift_V": -0.613, "largest_force_left_eV_per_angstrom": 0.095, "dopants": {"P": {"effective_coordination_number": 3.97, "oxygen_bond_angstrom": 1.539, "share_of_its_oxygens_on_Si": 0.38, "share_of_its_oxygens_on_Hf": 0.38}, "Y": {"effective_coordination_number": 4.85, "oxygen_bond_angstrom": 2.271, "share_of_its_oxygens_on_Si": 0.35, "share_of_its_oxygens_on_Hf": 0.69}}, "Si_O_Si_bridges": 42, "oxygens_on_one_Si": 12, "O_O_bonds": 0}, "structure_from_the_learned_potentials": {"cell_angstrom": [10.5, 10.5, 30.0], "elements": "O O Si Si O O O O O Si O O O Si Si Si O O Si O Si O O Si O Si O Si O O O O O O O Si Si O Si O Si Si Si O O O Si Si O Si O O O O Si O O Si O O O O O O Si O O O O O Si O Hf O O O O Hf Hf Hf O O O O O Hf O Hf O Hf O O O O Hf Hf O O Hf O O O Hf Hf Hf O O O O Hf O O Hf O O Hf Hf O O O O O O O O Hf O Hf O O O O Hf O O O Hf Hf O Hf O O Hf O O Y O O O Y Y P Y O O Y O O O O P O O Y O O", "tags": "0101110001010011111010110011101101100000001000010100000110111011010100112212122211112121211122221212111212221122211211221221111211121221222112121111111111111111111111", "positions_angstrom": [[4.548, 9.423, 6.473], [9.793, 3.465, 9.58], [1.286, 8.733, 9.082], [0.627, 2.616, 9.927], [2.197, 4.866, 15.552], [0.648, 1.527, 11.147], [8.358, 1.677, 8.643], [8.595, 7.397, 7.936], [8.01, 4.345, 7.748], [4.415, 5.481, 10.314], [7.079, 8.586, 5.983], [7.331, 3.624, 15.34], [4.397, 6.359, 8.86], [4.321, 5.8, 7.363], [1.931, 0.508, 11.164], [3.575, 0.121, 13.457], [9.0, 8.612, 10.44], [4.26, 5.169, 17.004], [9.221, 5.814, 11.67], [0.946, 1.65, 8.625], [9.342, 7.37, 9.373], [2.76, 8.645, 8.394], [5.883, 1.448, 9.884], [1.05, 5.2, 14.381], [8.089, 6.135, 5.757], [7.242, 4.876, 6.404], [3.324, 1.327, 10.824], [4.414, 2.206, 9.926], [5.859, 8.463, 14.121], [6.336, 0.711, 5.501], [7.304, 9.487, 12.355], [2.972, 5.865, 11.01], [6.229, 2.314, 7.54], [6.505, 0.392, 14.409], [1.775, 4.566, 13.052], [0.662, 1.818, 7.014], [0.393, 9.435, 6.407], [3.767, 2.085, 8.475], [6.037, 2.273, 5.943], [2.039, 2.406, 6.438], [8.977, 3.139, 8.212], [6.831, 1.205, 8.541], [3.786, 5.284, 15.482], [0.237, 0.528, 6.108], [6.647, 10.227, 7.92], [4.456, 2.57, 5.802], [3.451, 2.866, 7.057], [8.758, 8.655, 12.068], [1.895, 8.942, 5.965], [1.682, 5.039, 11.493], [9.952, 2.892, 6.929], [6.951, 3.549, 5.431], [3.434, 4.455, 7.34], [9.718, 8.455, 5.814], [8.378, 7.651, 6.349], [4.511, 3.808, 10.232], [1.616, 3.786, 10.453], [3.227, 8.516, 6.82], [0.735, 10.408, 18.342], [0.329, 5.929, 11.595], [2.168, 0.001, 12.692], [3.613, 6.975, 6.493], [8.653, 4.557, 12.479], [5.59, 5.877, 11.328], [6.135, 9.835, 6.422], [8.781, 6.041, 10.119], [0.512, 7.299, 9.258], [9.825, 9.328, 13.016], [0.296, 9.447, 8.02], [5.799, 5.492, 6.797], [4.48, 8.274, 15.08], [1.542, 9.659, 10.376], [1.563, 0.13, 23.039], [5.398, 8.885, 22.56], [2.046, 4.771, 18.447], [0.194, 0.134, 24.512], [3.01, 1.639, 19.855], [9.4, 1.88, 24.14], [1.562, 7.131, 23.038], [9.4, 8.879, 24.142], [2.487, 8.931, 18.985], [9.643, 1.561, 15.664], [5.525, 1.929, 19.154], [6.699, 7.111, 20.936], [5.443, 7.134, 24.518], [9.041, 7.884, 17.883], [8.255, 0.13, 24.568], [5.732, 5.289, 20.472], [2.675, 1.88, 22.756], [2.519, 5.387, 20.206], [9.01, 8.889, 19.765], [6.943, 8.102, 18.337], [0.195, 7.133, 24.513], [8.254, 3.631, 24.566], [4.147, 8.879, 24.143], [6.811, 7.131, 23.044], [5.112, 2.182, 16.595], [0.148, 5.386, 22.555], [5.483, 2.501, 14.656], [7.923, 1.881, 22.756], [9.446, 9.271, 16.543], [9.473, 1.479, 19.819], [7.519, 4.785, 16.953], [1.562, 3.631, 23.039], [7.012, 8.944, 20.212], [8.254, 7.13, 24.569], [5.443, 0.132, 24.517], [7.924, 5.382, 22.755], [0.261, 7.451, 18.617], [7.641, 2.148, 19.616], [7.925, 8.88, 22.756], [5.443, 3.632, 24.518], [4.147, 5.38, 24.144], [4.119, 4.11, 20.215], [1.441, 3.71, 20.897], [4.148, 1.879, 24.145], [9.612, 0.99, 17.51], [4.301, 6.532, 19.519], [0.148, 8.885, 22.556], [5.397, 5.385, 22.561], [4.83, 8.579, 16.613], [0.194, 3.632, 24.511], [3.002, 3.631, 24.566], [6.89, 0.4, 20.934], [6.605, 2.948, 13.056], [0.928, 1.868, 20.199], [9.128, 5.918, 17.157], [6.812, 0.13, 23.045], [6.922, 3.64, 20.856], [0.701, 2.436, 18.135], [3.883, 6.803, 14.864], [3.003, 0.13, 24.567], [5.344, 6.86, 17.768], [0.148, 1.885, 22.554], [2.676, 8.881, 22.752], [5.169, 9.783, 19.526], [9.399, 5.38, 24.141], [6.811, 3.631, 23.044], [5.396, 1.886, 22.56], [4.694, 0.926, 20.601], [8.468, 3.248, 18.053], [3.002, 7.13, 24.566], [0.688, 8.71, 20.158], [2.675, 5.381, 22.754], [6.481, 6.302, 16.159], [5.541, 0.164, 17.489], [1.805, 9.094, 16.506], [7.656, 0.642, 18.058], [4.675, 4.386, 14.448], [8.858, 2.824, 14.071], [0.303, 4.368, 17.285], [6.216, 9.808, 13.379], [3.669, 2.985, 18.208], [4.943, 10.2, 12.565], [10.336, 4.27, 14.945], [6.489, 5.109, 13.062], [1.29, 0.034, 20.962], [3.457, 9.378, 14.495], [8.49, 7.075, 12.49], [3.828, 1.548, 14.07], [2.128, 9.83, 17.802], [0.707, 6.761, 14.434], [3.185, 0.415, 17.509], [0.383, 8.82, 14.876], [6.483, 5.289, 18.6], [1.617, 7.102, 20.925]]}, "structure_after_r2SCAN": {"cell_angstrom": [10.5, 10.5, 30.0], "elements": "O O Si Si O O O O O Si O O O Si Si Si O O Si O Si O O Si O Si O Si O O O O O O O Si Si O Si O Si Si Si O O O Si Si O Si O O O O Si O O Si O O O O O O Si O O O O O Si O Hf O O O O Hf Hf Hf O O O O O Hf O Hf O Hf O O O O Hf Hf O O Hf O O O Hf Hf Hf O O O O Hf O O Hf O O Hf Hf O O O O O O O O Hf O Hf O O O O Hf O O O Hf Hf O Hf O O Hf O O Y O O O Y Y P Y O O Y O O O O P O O Y O O", "tags": "0101110001010011111010110011101101100000001000010100000110111011010100112212122211112121211122221212111212221122211211221221111211121221222112121111111111111111111111", "positions_angstrom": [[4.548, 9.423, 6.473], [9.816, 3.45, 9.571], [1.286, 8.733, 9.082], [0.667, 2.624, 9.907], [2.471, 4.665, 15.346], [0.717, 1.572, 11.174], [8.358, 1.677, 8.643], [8.595, 7.397, 7.936], [8.01, 4.345, 7.748], [4.553, 5.468, 10.328], [7.079, 8.586, 5.983], [7.783, 3.03, 15.134], [4.397, 6.359, 8.86], [4.321, 5.8, 7.363], [1.98, 0.51, 11.168], [3.786, -0.047, 13.301], [9.058, 8.595, 10.343], [4.676, 4.996, 16.656], [9.415, 5.776, 11.634], [0.946, 1.65, 8.625], [9.362, 7.326, 9.35], [2.76, 8.645, 8.394], [5.893, 1.428, 9.872], [1.222, 5.011, 14.288], [8.089, 6.135, 5.757], [7.242, 4.876, 6.404], [3.362, 1.332, 10.82], [4.444, 2.209, 9.916], [6.057, 8.195, 13.737], [6.336, 0.711, 5.501], [7.52, 9.455, 12.18], [3.124, 5.81, 11.066], [6.229, 2.314, 7.54], [6.634, 0.083, 14.295], [1.784, 4.322, 12.901], [0.662, 1.818, 7.014], [0.393, 9.435, 6.407], [3.767, 2.085, 8.475], [6.037, 2.273, 5.943], [2.039, 2.406, 6.438], [8.977, 3.139, 8.212], [6.831, 1.205, 8.541], [4.066, 5.035, 15.191], [0.237, 0.528, 6.108], [6.647, 10.227, 7.92], [4.456, 2.57, 5.802], [3.451, 2.866, 7.057], [8.954, 8.608, 11.974], [1.895, 8.942, 5.965], [1.806, 4.974, 11.413], [9.952, 2.892, 6.929], [6.951, 3.549, 5.431], [3.434, 4.455, 7.34], [9.718, 8.455, 5.814], [8.378, 7.651, 6.349], [4.598, 3.799, 10.196], [1.711, 3.791, 10.292], [3.227, 8.516, 6.82], [1.384, 10.11, 18.011], [0.511, 5.933, 11.48], [2.299, -0.087, 12.651], [3.613, 6.975, 6.493], [8.939, 4.497, 12.454], [5.762, 5.83, 11.305], [6.135, 9.835, 6.422], [8.87, 5.984, 10.106], [0.512, 7.299, 9.258], [10.081, 9.288, 12.827], [0.296, 9.447, 8.02], [5.799, 5.492, 6.797], [4.731, 7.982, 14.772], [1.543, 9.692, 10.35], [2.394, -0.256, 22.654], [6.229, 8.498, 22.175], [2.72, 4.491, 18.191], [1.025, -0.253, 24.127], [3.704, 1.242, 19.502], [10.231, 1.493, 23.755], [2.393, 6.744, 22.653], [10.231, 8.492, 23.757], [3.098, 8.552, 18.638], [10.299, 1.193, 15.226], [6.213, 1.6, 18.819], [7.498, 6.689, 20.542], [6.274, 6.746, 24.133], [9.683, 7.612, 17.582], [9.086, -0.257, 24.183], [6.506, 4.906, 20.07], [3.506, 1.494, 22.371], [3.29, 5.048, 19.914], [9.616, 8.563, 19.429], [7.549, 7.756, 17.925], [1.026, 6.746, 24.128], [9.085, 3.244, 24.182], [4.978, 8.492, 23.758], [7.642, 6.744, 22.66], [5.568, 1.909, 16.344], [0.978, 4.999, 22.17], [5.858, 2.229, 14.404], [8.754, 1.494, 22.371], [10.06, 9.059, 16.271], [10.168, 1.115, 19.443], [8.191, 4.409, 16.533], [2.393, 3.244, 22.654], [7.608, 8.555, 19.834], [9.085, 6.743, 24.184], [6.274, -0.255, 24.132], [8.754, 4.995, 22.37], [0.868, 7.051, 18.346], [8.34, 1.76, 19.245], [8.756, 8.493, 22.371], [6.274, 3.245, 24.134], [4.978, 4.993, 23.76], [4.868, 3.757, 19.883], [2.224, 3.312, 20.532], [4.979, 1.492, 23.76], [10.278, 0.709, 17.109], [5.066, 6.193, 19.156], [0.979, 8.498, 22.171], [6.228, 4.998, 22.176], [5.306, 8.182, 16.252], [1.025, 3.245, 24.126], [3.833, 3.244, 24.182], [7.624, 0.029, 20.539], [6.905, 2.807, 12.813], [1.621, 1.477, 19.853], [9.643, 5.69, 16.916], [7.643, -0.257, 22.66], [7.716, 3.294, 20.463], [1.439, 2.148, 17.802], [4.168, 6.512, 14.479], [3.834, -0.257, 24.182], [5.96, 6.466, 17.337], [0.978, 1.498, 22.169], [3.507, 8.494, 22.367], [5.813, 9.474, 19.174], [10.23, 4.993, 23.756], [7.642, 3.244, 22.66], [6.227, 1.499, 22.176], [5.407, 0.615, 20.269], [9.244, 2.939, 17.686], [3.833, 6.743, 24.181], [1.355, 8.33, 19.852], [3.506, 4.994, 22.369], [7.017, 5.779, 15.589], [6.136, -0.129, 17.132], [2.329, 8.666, 16.214], [8.301, 0.386, 17.623], [4.933, 4.074, 14.208], [9.337, 2.544, 13.795], [0.844, 4.168, 17.252], [6.372, 9.604, 13.157], [4.2, 2.644, 17.915], [5.128, 10.067, 12.341], [10.541, 4.083, 14.92], [6.747, 4.982, 13.048], [2.019, -0.353, 20.597], [3.704, 9.101, 14.199], [8.711, 7.046, 12.441], [4.096, 1.34, 13.946], [2.726, 9.446, 17.461], [0.947, 6.579, 14.259], [3.799, -0.011, 17.113], [0.866, 8.714, 14.55], [7.084, 4.854, 18.109], [2.387, 6.762, 20.568]]}, "run_times": ["melt and quench of 2 cells with the learned potential PET-MAD, 64 runs (166 atoms): 2,109 to 5,119 s each on 4 vCPUs (AMD EPYC, Intel Xeon).", "r²SCAN relaxation, 128 runs (166 atoms): 110 to 1,414 s each on 16 vCPUs (AMD EPYC, Intel Xeon).", "HSE06 single point, 4 runs (166 atoms): 738 to 1,141 s each on 16 vCPUs (Intel Xeon)."]}